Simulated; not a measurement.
{"formula": "C2H3KS3", "space_group": "P2_1/c", "property": "surface energy and band edges", "of": {"face": "(0 0 1)", "termination": "H, with S at 0.51 Å beneath it as cut"}, "method": {"name": "r²SCAN+rVV10 on a slab, with HSE06 for the band edges that are marked so", "program": "dft", "known_error": "In our tests on ten faces, ionisation energies were on average 0.4 eV off in HSE06 and 0.8 in r²SCAN, and up to 1.1 and 1.7 too low (MgO), and seven faces' affinities 0.3 and 0.4 eV off on average, and up to 0.9 and 1.2; the surface energy is untested."}, "notes": ["Layers, chains or molecules can stay where the learned potential left them, with forces under the limit, so the outer atoms' moves are unsure.", "The cut breaks 8.1 K–S (3.23 to 3.50 Å) bonds per nm², for the two new faces together.", "The slab is bare and stoichiometric. A learned potential (PET-OMat) chose its cut and starting positions, from which r²SCAN+rVV10 relaxed it, with its middle held. A reconstruction may have been missed.", "The remaining notes are on the crystal's structure and ground state.", "The gap in r²SCAN+rVV10 is typically 20 to 30% too narrow, by our tests."], "structure": {"cell": {"a": 7.552, "b": 6.519, "c": 12.718, "beta": 91.39}, "sites": [["K", "4e", 0.0022, 0.1793, 0.1181], ["C", "4e", 0.2067, 0.1964, 0.3835], ["C", "4e", 0.4541, 0.5388, 0.1656], ["H", "4e", 0.3879, 0.0315, 0.7319], ["H", "4e", 0.4165, 0.0383, 0.5923], ["H", "4e", 0.4216, 0.7014, 0.1603], ["S", "4e", 0.0189, 0.679, 0.1285], ["S", "4e", 0.3122, 0.0096, 0.3078], ["S", "4e", 0.3205, 0.1297, 0.9548]], "relaxed_in": "r²SCAN+rVV10", "starting_structure": "a measured one from the Crystallography Open Database", "slab": {"atoms": 72, "thickness_A": 25.4, "surface_cell": {"a": 6.52, "b": 7.55, "gamma": 90.0}}}, "values": {"surface_energy_J_per_m2": 0.17, "ionisation_energy_eV": 5.29, "electron_affinity_eV": 2.82, "ionisation_energy_hse06_eV": 5.77, "electron_affinity_hse06_eV": 2.5, "gap_at_face_eV": 2.47, "tensile_surface_stress_averaged_over_directions_N_per_m": 0.1, "outer_atoms_move_out_from_slab_middle_A": {"H": -0.11}}, "ground_state": {"method": "r²SCAN+rVV10", "program": "dft", "energy_above_hull_meV_per_atom": 99, "magnetic_order": "none"}, "notes_on_the_results": {"notes": ["Another cut of this face gives 0.19 J/m²."]}, "run_times": {"this_property": ["The learned potential PET-OMat, first guess at the structure, which DFT may not use (36 atoms): 13 s on 4 vCPUs (AMD EPYC).", "The learned potential PET-OMat, screening and relaxations of candidate slabs, 4 runs: from 3.2 min (at most 128 atoms, 1 face) to 22 min (at most 128 atoms, 12 faces) on 16 vCPUs (AMD EPYC), summing to 44 min.", "r²SCAN+rVV10 relaxation in a fixed cell, 9 runs (cell with vacuum): from 30 s (72 atoms, 9 k-points, 5 steps) to 2.3 min (108 atoms, 6 k-points, 12 steps) on 16 vCPUs (AMD EPYC), summing to 9.4 min.", "r²SCAN+rVV10 single point, 15 runs: from 9 s (36 atoms, 24 k-points) to 50 s (108 atoms, 8 k-points, cell with vacuum) on 16 vCPUs (AMD EPYC), summing to 4.9 min.", "r²SCAN+rVV10 single point (36 atoms, 4 k-points, cell with vacuum): 22 s on 4 vCPUs (AMD EPYC).", "r²SCAN+rVV10 single point with band energies, 5 runs: from 6 s (36 atoms, 18 k-points, bands at 1 k-point) to 79 s (108 atoms, 8 k-points, bands at 14 k-points, cell with vacuum) on 16 vCPUs (AMD EPYC), summing to 3.9 min.", "HSE06 single point with band energies (36 atoms, 18 k-points, bands at 4 k-points): 33 s on 32 vCPUs (AMD EPYC).", "HSE06 single point, 4 runs (cell with vacuum): from 23 s (36 atoms, 4 k-points) to 60 s (72 atoms, 2 k-points) on 16 vCPUs (AMD EPYC), summing to 2.5 min.", "Together these used 18 vCPU-hours.", "These runs were for 5 cuts of its faces together."]}}